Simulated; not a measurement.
{"formula": "Sr6BiAs2I3", "space_group": "C2/m", "property": "electric field gradients and quadrupole couplings", "method": {"name": "r²SCAN+rVV10", "program": "dft", "known_error": "In our tests on 74 crystals, 83 quadrupole couplings of various elements lay typically 10% from the measured ones, and within 25% four times in five, though small ones can be far off."}, "notes": ["The gradients are for atoms at rest. Vzz is the tensor's principal value of largest size. A coupling is the size of eQVzz/h, for the isotope's tabulated quadrupole moment Q (Stone, IAEA, INDC(NDS)-0833, 2021, and for Bi arXiv:2503.19488). A site's number counts its element's sites in the structure's order. The gradients are calculated with harder PAW data than usual, which can change the gradients at elements other than Bi by about a tenth.", "Spin–orbit coupling is left out, which can move the gradients at and beside Bi and I. In our tests it moved some heavy elements' by next to nothing, and Bi's in Bi₂Se₃ by over half.", "The remaining notes are on the crystal's structure and ground state.", "Without spin–orbit coupling, the gap in r²SCAN+rVV10 of a compound of Pb, Bi or Po can be far wider than the real one, as it is in PbTe and Bi₂Te₃.", "With spin–orbit coupling a gap in r²SCAN+rVV10 is usually too narrow, so it needn't be nearer the real one than the gap without."], "caution": "Some of these results are doubtful; see the notes after them.", "values": {"sites": {"Sr1": {"Vzz_1e21_V_per_m2": 3.12, "asymmetry": 0.23, "isotope": "87Sr", "quadrupole_coupling_size_MHz": 23.0, "highest_NQR_line_MHz": 3.82}, "Sr2": {"Vzz_1e21_V_per_m2": 3.21, "asymmetry": 0.22, "isotope": "87Sr", "quadrupole_coupling_size_MHz": 23.7, "highest_NQR_line_MHz": 3.93}, "Bi": {"Vzz_1e21_V_per_m2": 12.4, "asymmetry": 0.01, "Vzz_axis": "at 60° to its shortest bond (to Sr)", "isotope": "209Bi", "quadrupole_coupling_size_MHz": 127, "highest_NQR_line_MHz": 21.1}, "As": {"Vzz_1e21_V_per_m2": 3.77, "asymmetry": 0.01, "isotope": "75As", "quadrupole_coupling_size_MHz": 28.3, "highest_NQR_line_MHz": 14.2}, "I1": {"Vzz_1e21_V_per_m2": -3.75, "asymmetry": 0.62, "isotope": "127I", "quadrupole_coupling_size_MHz": 62.4, "highest_NQR_line_MHz": 17.6}, "I2": {"Vzz_1e21_V_per_m2": -2.21, "asymmetry": 0.99, "isotope": "127I", "quadrupole_coupling_size_MHz": 36.8, "highest_NQR_line_MHz": 9.75}}}, "structure": {"cell": {"a": 8.118, "b": 14.057, "c": 8.25, "beta": 109.16}, "sites": [["Sr", "4i", 0.2811, 0, 0.7955], ["Sr", "8j", 0.2429, 0.1747, 0.2046], ["Bi", "2a", 0, 0, 0], ["As", "4g", 0, 0.3334, 0], ["I", "2d", 0, 0.5, 0.5], ["I", "4h", 0, 0.1651, 0.5]], "relaxed_in": "r²SCAN+rVV10", "starting_structure": "a calculated one from the Alexandria database"}, "ground_state": {"method": "r²SCAN+rVV10", "program": "dft", "energy_above_hull_meV_per_atom": 11, "magnetic_order": "none"}, "notes_on_the_results": {"notes": ["By Löwdin's projections, Bi's p orbital along the axis of Vzz holds 1.38 electrons, and the two across it 1.36 each on average. These counts move charge from anions to cations, so they compare only between sites with like neighbours, and to about 0.03 electron. In our tests an imbalance of under 0.2 electron followed the gradient poorly.", "Where the asymmetry is near 1, Vzz's sign and axis say little."]}, "run_times": {"this_property": ["r²SCAN+rVV10 single point with electric field gradients (12 atoms, 100 k-points, 800 eV cutoff): 36 s on 16 vCPUs (Intel Xeon).", "r²SCAN+rVV10 single point (12 atoms, 100 k-points): 23 s on 16 vCPUs (Intel Xeon).", "Together these used 16 vCPU-minutes."]}}